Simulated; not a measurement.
{"formula": "BaP2O6", "space_group": "P2_1/c", "property": "elastic stiffness", "method": {"name": "r²SCAN, from the stresses under strains of about 1% with the atoms relaxed, at 0 K", "program": "dft", "known_error": "In our tests of r²SCAN on semiconductors and insulators without moments, the bulk modulus was typically 6% from the measured one (167 crystals), and the shear modulus 4%, mostly too high (57)."}, "notes": ["The constants are the independent ones, in Voigt's notation, with x along a and y in the plane of a and b.", "The first three moduli are a polycrystal's, as Hill's means of Reuss's and Voigt's bounds, and they give the sound speeds and the Debye temperature. The hydrostatic bulk modulus is a single crystal's, in the limit of zero pressure. The minimum conductivity is Cahill's estimate of what vibrations alone would carry in the same solid fully disordered, at high temperature, and isn't the crystal's.", "An elastically stable crystal can still have unstable vibrations.", "The remaining notes are on the crystal's structure and ground state.", "The gap in r²SCAN is typically 20 to 30% too narrow, by our tests."], "values": {"bulk_modulus_GPa": 59.1, "shear_modulus_GPa": 25.8, "young_modulus_GPa": 67.5, "poisson_ratio": 0.31, "elastically_stable": true, "elastic_constants_GPa": {"C11": 74.8, "C12": 49.9, "C13": 30.6, "C22": 107, "C23": 50.2, "C33": 105, "C44": 37.1, "C55": 22.1, "C66": 26.6, "C15": -8.3, "C25": 0.1, "C35": 11.7, "C46": -0.7}, "density_g_per_cm3": 3.88, "hydrostatic_bulk_modulus_GPa": 57.2, "bulk_modulus_bounds_GPa": [57.2, 60.9], "shear_modulus_bounds_GPa": [24.0, 27.6], "universal_anisotropy_index": 0.81, "bulk_over_shear_modulus": 2.29, "young_moduli_along_x_y_z_GPa": [46.6, 64.1, 72.6], "linear_compressibilities_along_x_y_z_per_TPa": [9.69, 2.22, 5.56], "longitudinal_sound_speed_km_per_s": 4.91, "transverse_sound_speed_km_per_s": 2.58, "mean_sound_speed_km_per_s": 2.88, "debye_temperature_K": 356, "minimum_lattice_thermal_conductivity_W_per_m_K": 0.96}, "measured": ["Measured on Ba(PO3)2 (amorphous): density 3.66 g/cm³ (melt-quenched glass)."], "structure": {"cell": {"a": 7.539, "b": 6.932, "c": 11.783, "beta": 124.72}, "sites": [["Ba", "4e", 0.1805, 0.0967, 0.3236], ["P", "4e", 0.2069, 0.7045, 0.5781], ["P", "4e", 0.4565, 0.6068, 0.3363], ["O", "4e", 0.0648, 0.6836, 0.6281], ["O", "4e", 0.1134, 0.7255, 0.9357], ["O", "4e", 0.2901, 0.0302, 0.8174], ["O", "4e", 0.3171, 0.0029, 0.1021], ["O", "4e", 0.4069, 0.6591, 0.1849], ["O", "4e", 0.4985, 0.7087, 0.9128]], "relaxed_in": "r²SCAN", "starting_structure": "a measured one from the Crystallography Open Database"}, "ground_state": {"method": "r²SCAN", "program": "dft", "energy_above_hull_meV_per_atom": 0, "magnetic_order": "none"}, "run_times": {"this_property": ["r²SCAN relaxation in a fixed cell for the elastic constants, 9 runs (36 atoms, 36 k-points): from 19 s (2 steps) to 55 s (8 steps) on 16 vCPUs (AMD EPYC), summing to 6.7 min."]}}